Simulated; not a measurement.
{"material": "amorphous Al₀.₉Sn₀.₁O₁.₅₅ on 4H-SiC", "family": "amorphous insulators on GaN and silicon carbide", "design": {"channel": "4H-SiC", "host": "Al", "guest": "Sn", "share": 0.1, "nitrogen": 0}, "what": "one cell of amorphous Al₀.₉Sn₀.₁O₁.₅₅", "formula": "Al44Sn5O76", "method": "Quenched from the melt with the learned potential PET-MAD, which also gave the vibrations, and relaxed with its cell in r²SCAN (our DFT code). The gap with vibrations is from one snapshot, so its difference from the gap at rest is noisy. A gap is at Γ. It passes over one filled level for every 20 anions, and up to as many empty ones that are spread over fewer than ten atoms. Our DFT code is version 0.2.0, and VASP is version 6.6.1, in our patched build r10. PET-MAD gives forces in two ways, as the gradient of its energy and by a quicker direct prediction, which needn't agree with it. This cell was quenched with the gradient, and the glasses in the method's own check against measurements with the direct forces. The optical permittivity is from r²SCAN in VASP.", "check_against_measurements": {"summary": "Barriers for holes were compared with 18 photoemission values from three groups, mostly of simple oxides on GaN. A change of insulator within one group's values was 0.63 eV off, against 1.03 eV for predicting no change, but among the metal oxides alone it was hardly better than predicting no change. Barriers for electrons failed the same check (1.6 eV off, no better than no change), and oxynitrides, the interface's own dipole and the other properties are unchecked.", "properties": {"barrier for holes": {"bar": "missed, with an error in a change of 0.63 eV, where 0.5 was allowed and predicting no change gives 1.03", "least_change_taken_as_resolved": "0.65 eV"}}, "failed": {"barrier for electrons": "an error in a change of 1.63 eV, against a bar of 0.50 and 1.60 for predicting no change"}}, "known_limit": "Against 12 measured cases on GaN and SiC, ten of this method's conduction edges were within about 0.8 eV, as often high as low. MgO's was about 3 eV too low, and that of an oxide of Al and Ti 1.5 eV too high. So a change in the barrier for electrons between insulators was no better than predicting none.", "caveats": ["By our own rule, a cell is partly crystallised if its cations' strongest Bragg peak is over half a perfect crystal's. Glassy ones have 0.15 to 0.4 of it, and some lie between.", "The hybrid's gaps of these glasses can miss those of real films by about 2 eV either way. Silica's is 9.9 eV against a measured 8.9 (Afanas'ev and Stesmans, 2000), and MgO's barriers on GaN are 2.3 eV for holes and 0.1 for electrons, against a measured 1.2 and 2.8 (Supardan and colleagues, 2019)."], "quench_ps": 14.1, "partly_crystallised": false, "density_g_cm3": 3.553, "optical_permittivity_zz": 2.912, "gap_ev": {"r2scan": 3.527, "hse06": 4.655, "dielectric_dependent_pbe0": 6.368, "dielectric_dependent_pbe0_with_vibrations": 6.234}, "cations": {"Al": {"anions_around": 4.523, "median_bond_angstrom": 1.802}, "Sn": {"anions_around": 5.4, "median_bond_angstrom": 2.056}}, "largest_force_left_ev_angstrom": 0.041, "structure_from_learned_potential": {"lattice_angstrom": [[11.23, 0.0, 0.0], [0.0, 11.23, 0.0], [0.0, 0.0, 11.23]], "sites_fractional": [["O", 0.2069, 0.2599, 0.2558], ["O", 0.2224, 0.6315, 0.5806], ["O", 0.7053, 0.7161, 0.3238], ["O", 0.1419, 0.1603, 0.769], ["Al", 0.4267, 0.183, 0.9919], ["O", 0.3517, 0.5097, 0.8402], ["Al", 0.8206, 0.1852, 0.629], ["O", 0.4904, 0.0591, 0.9328], ["Al", 0.5776, 0.6809, 0.2402], ["O", 0.136, 0.4482, 0.7358], ["O", 0.727, 0.2908, 0.5423], ["O", 0.7861, 0.6975, 0.9779], ["Al", 0.7383, 0.7162, 0.4742], ["O", 0.0162, 0.7706, 0.6125], ["Al", 0.7162, 0.7766, 0.8586], ["O", 0.8439, 0.5003, 0.6611], ["Al", 0.2703, 0.573, 0.7202], ["Al", 0.4362, 0.7441, 0.0536], ["Al", 0.1771, 0.7847, 0.6327], ["Al", 0.3311, 0.8882, 0.2481], ["Al", 0.2175, 0.0239, 0.762], ["Sn", 0.8514, 0.4255, 0.5038], ["Al", 0.9693, 0.1784, 0.4251], ["Al", 0.3104, 0.3962, 0.9329], ["O", 0.2822, 0.6736, 0.029], ["Al", 0.3821, 0.2123, 0.7168], ["Al", 0.7772, 0.003, 0.8168], ["O", 0.7407, 0.283, 0.205], ["Al", 0.1843, 0.5783, 0.4456], ["O", 0.538, 0.2754, 0.0592], ["O", 0.4574, 0.9298, 0.3312], ["Al", 0.1506, 0.2483, 0.0911], ["O", 0.5343, 0.8305, 0.5641], ["O", 0.9324, 0.0325, 0.8208], ["O", 0.2932, 0.152, 0.0679], ["O", 0.868, 0.6218, 0.4364], ["Al", 0.7068, 0.5575, 0.6957], ["Al", 0.5033, 0.5612, 0.8141], ["O", 0.5178, 0.219, 0.6421], ["O", 0.999, 0.8007, 0.9008], ["O", 0.1706, 0.34, 0.9593], ["O", 0.1208, 0.9164, 0.718], ["Al", 0.0595, 0.417, 0.8737], ["Al", 0.8064, 0.297, 0.8981], ["O", 0.8329, 0.8911, 0.1127], ["O", 0.9534, 0.1263, 0.2728], ["O", 0.567, 0.1913, 0.3294], ["O", 0.6796, 0.5759, 0.1633], ["O", 0.3023, 0.3059, 0.6225], ["O", 0.9891, 0.8579, 0.3328], ["O", 0.1223, 0.4298, 0.4566], ["Al", 0.739, 0.9858, 0.5196], ["Al", 0.5028, 0.4332, 0.0929], ["O", 0.386, 0.271, 0.8659], ["O", 0.5115, 0.3644, 0.457], ["O", 0.0856, 0.6796, 0.3855], ["O", 0.962, 0.2899, 0.8701], ["O", 0.7381, 0.0494, 0.6722], ["O", 0.2721, 0.8654, 0.5347], ["Sn", 0.8772, 0.9727, 0.265], ["O", 0.3677, 0.8962, 0.0927], ["Al", 0.2334, 0.1352, 0.3563], ["Al", 0.708, 0.5588, 0.0093], ["Sn", 0.4192, 0.9585, 0.5275], ["O", 0.8163, 0.8454, 0.762], ["Al", 0.5827, 0.0341, 0.3155], ["O", 0.0825, 0.1132, 0.0256], ["O", 0.7531, 0.2603, 0.7569], ["Al", 0.6316, 0.3359, 0.3231], ["O", 0.9955, 0.6889, 0.1408], ["O", 0.7258, 0.9735, 0.3515], ["O", 0.8654, 0.0909, 0.5028], ["O", 0.5244, 0.4262, 0.2461], ["O", 0.8171, 0.8419, 0.5121], ["O", 0.2994, 0.5059, 0.3464], ["O", 0.6449, 0.6528, 0.8034], ["Sn", 0.171, 0.7763, 0.9413], ["O", 0.3628, 0.1242, 0.4484], ["Al", 0.5035, 0.68, 0.5548], ["Al", 0.6731, 0.9145, 0.0786], ["Al", 0.4111, 0.9321, 0.9368], ["Al", 0.0269, 0.1455, 0.8794], ["O", 0.1215, 0.1704, 0.4657], ["O", 0.1207, 0.8721, 0.0969], ["O", 0.4946, 0.6313, 0.4016], ["Al", 0.2028, 0.0132, 0.0803], ["Al", 0.4536, 0.4827, 0.3753], ["O", 0.2516, 0.9529, 0.9082], ["Al", 0.7851, 0.5753, 0.2861], ["O", 0.0282, 0.5391, 0.9604], ["O", 0.7641, 0.1659, 0.9746], ["Al", 0.6699, 0.1913, 0.0955], ["O", 0.5809, 0.7977, 0.1249], ["O", 0.6329, 0.0461, 0.1546], ["O", 0.355, 0.0538, 0.6956], ["Al", 0.0946, 0.7676, 0.2431], ["Al", 0.5004, 0.2052, 0.4788], ["O", 0.7257, 0.4562, 0.3757], ["Al", 0.6333, 0.3149, 0.6708], ["O", 0.9267, 0.3239, 0.3752], ["O", 0.5966, 0.4504, 0.7326], ["Al", 0.0146, 0.5211, 0.1135], ["O", 0.5518, 0.5303, 0.9725], ["O", 0.7758, 0.4318, 0.9611], ["Sn", 0.1321, 0.3061, 0.6117], ["O", 0.2121, 0.7127, 0.7801], ["Al", 0.8908, 0.3315, 0.2201], ["O", 0.2544, 0.7481, 0.253], ["O", 0.4295, 0.6153, 0.6755], ["O", 0.1491, 0.5165, 0.1975], ["Al", 0.9151, 0.7709, 0.0344], ["O", 0.2286, 0.0119, 0.2537], ["O", 0.6876, 0.92, 0.9221], ["Al", 0.9732, 0.865, 0.7492], ["Al", 0.2892, 0.5924, 0.171], ["O", 0.4426, 0.636, 0.1714], ["O", 0.4628, 0.7895, 0.9066], ["O", 0.3479, 0.4395, 0.0795], ["Al", 0.9647, 0.7558, 0.4649], ["O", 0.6555, 0.6309, 0.5696], ["O", 0.9554, 0.2795, 0.5971], ["O", 0.0196, 0.3345, 0.1323], ["O", 0.8919, 0.4927, 0.2085], ["O", 0.5794, 0.0491, 0.4927], ["Al", 0.1754, 0.4022, 0.3061]]}, "structure_after_r2scan": {"lattice_angstrom": [[11.532, -0.012, 0.231], [-0.012, 10.93, -0.127], [0.231, -0.127, 11.117]], "sites_fractional": [["O", 0.2058, 0.2553, 0.2526], ["O", 0.2256, 0.6307, 0.5802], ["O", 0.7035, 0.7154, 0.3193], ["O", 0.1439, 0.1637, 0.7673], ["Al", 0.4303, 0.1734, 0.9858], ["O", 0.3506, 0.5116, 0.8386], ["Al", 0.8188, 0.1903, 0.6237], ["O", 0.491, 0.0432, 0.9246], ["Al", 0.5736, 0.6787, 0.2439], ["O", 0.1345, 0.4491, 0.7346], ["O", 0.7267, 0.2967, 0.5411], ["O", 0.7921, 0.6993, 0.984], ["Al", 0.7377, 0.718, 0.4693], ["O", 0.0178, 0.7759, 0.6155], ["Al", 0.7377, 0.7798, 0.86], ["O", 0.8378, 0.5095, 0.6595], ["Al", 0.2748, 0.5696, 0.716], ["Al", 0.4413, 0.7227, 0.0494], ["Al", 0.1752, 0.7848, 0.6369], ["Al", 0.3352, 0.8825, 0.2434], ["Al", 0.2238, 0.0239, 0.7696], ["Sn", 0.8424, 0.4386, 0.4972], ["Al", 0.9715, 0.188, 0.4307], ["Al", 0.3157, 0.3968, 0.9352], ["O", 0.284, 0.657, 0.0349], ["Al", 0.3803, 0.2189, 0.7135], ["Al", 0.7787, 0.0198, 0.8274], ["O", 0.7446, 0.2757, 0.1968], ["Al", 0.1802, 0.5826, 0.4458], ["O", 0.5417, 0.2697, 0.0507], ["O", 0.4574, 0.9247, 0.3279], ["Al", 0.1578, 0.2447, 0.0887], ["O", 0.5359, 0.8374, 0.5638], ["O", 0.9342, 0.0385, 0.8212], ["O", 0.2953, 0.148, 0.0626], ["O", 0.865, 0.6235, 0.4319], ["Al", 0.7009, 0.5628, 0.6977], ["Al", 0.4928, 0.5926, 0.8207], ["O", 0.5157, 0.2271, 0.6417], ["O", 0.9974, 0.8011, 0.9093], ["O", 0.1765, 0.3409, 0.9571], ["O", 0.1247, 0.9188, 0.7261], ["Al", 0.0702, 0.4185, 0.8772], ["Al", 0.8091, 0.3024, 0.892], ["O", 0.8321, 0.8955, 0.1244], ["O", 0.948, 0.1405, 0.2684], ["O", 0.5669, 0.1926, 0.3278], ["O", 0.672, 0.5676, 0.1602], ["O", 0.2994, 0.311, 0.6224], ["O", 0.9894, 0.8689, 0.3387], ["O", 0.1249, 0.4281, 0.4608], ["Al", 0.7277, 0.9877, 0.5229], ["Al", 0.5015, 0.4306, 0.0919], ["O", 0.3891, 0.2678, 0.866], ["O", 0.5069, 0.3716, 0.4596], ["O", 0.0809, 0.6832, 0.3913], ["O", 0.964, 0.2975, 0.8768], ["O", 0.7397, 0.0544, 0.6754], ["O", 0.2741, 0.8631, 0.5373], ["Sn", 0.8728, 0.9813, 0.2809], ["O", 0.377, 0.8787, 0.0876], ["Al", 0.2367, 0.1314, 0.3529], ["Al", 0.6975, 0.5672, 0.003], ["Sn", 0.4161, 0.9596, 0.5265], ["O", 0.8272, 0.8519, 0.76], ["Al", 0.5801, 0.0322, 0.3151], ["O", 0.0884, 0.109, 0.0212], ["O", 0.7535, 0.272, 0.7532], ["Al", 0.6314, 0.3372, 0.3164], ["O", 0.9921, 0.6896, 0.15], ["O", 0.7166, 0.97, 0.3531], ["O", 0.8578, 0.0917, 0.488], ["O", 0.5221, 0.4203, 0.2445], ["O", 0.8146, 0.8454, 0.5114], ["O", 0.2985, 0.5062, 0.3442], ["O", 0.6517, 0.6616, 0.8133], ["Sn", 0.1524, 0.7301, 0.9537], ["O", 0.3615, 0.1274, 0.4437], ["Al", 0.507, 0.6828, 0.5536], ["Al", 0.6774, 0.9057, 0.0836], ["Al", 0.4101, 0.9134, 0.9299], ["Al", 0.0297, 0.1483, 0.8805], ["O", 0.1209, 0.1664, 0.4613], ["O", 0.1272, 0.8611, 0.0974], ["O", 0.4967, 0.6331, 0.4002], ["Al", 0.2072, 0.0037, 0.0669], ["Al", 0.4483, 0.4828, 0.3735], ["O", 0.2609, 0.9529, 0.9087], ["Al", 0.7785, 0.5717, 0.2734], ["O", 0.0552, 0.5526, 0.9682], ["O", 0.762, 0.1592, 0.9567], ["Al", 0.6694, 0.1861, 0.087], ["O", 0.5835, 0.7854, 0.1174], ["O", 0.6305, 0.043, 0.1529], ["O", 0.3543, 0.057, 0.691], ["Al", 0.0952, 0.773, 0.248], ["Al", 0.4961, 0.2108, 0.478], ["O", 0.7208, 0.4576, 0.3711], ["Al", 0.6308, 0.3204, 0.6743], ["O", 0.9292, 0.3346, 0.3756], ["O", 0.5896, 0.4602, 0.7362], ["Al", 0.0181, 0.5168, 0.1236], ["O", 0.5409, 0.5453, 0.9781], ["O", 0.7667, 0.4373, 0.9548], ["Sn", 0.1321, 0.301, 0.6127], ["O", 0.2069, 0.706, 0.784], ["Al", 0.8956, 0.3152, 0.2186], ["O", 0.2504, 0.7459, 0.2595], ["O", 0.4279, 0.6239, 0.6741], ["O", 0.147, 0.5163, 0.2059], ["Al", 0.9139, 0.7745, 0.0457], ["O", 0.2336, 0.0057, 0.2489], ["O", 0.6952, 0.9204, 0.9277], ["Al", 0.9784, 0.8739, 0.7584], ["Al", 0.2889, 0.5899, 0.1824], ["O", 0.439, 0.6334, 0.1814], ["O", 0.4559, 0.7601, 0.8948], ["O", 0.3502, 0.4298, 0.0845], ["Al", 0.9611, 0.7621, 0.4712], ["O", 0.6544, 0.6346, 0.5696], ["O", 0.9579, 0.2702, 0.5932], ["O", 0.026, 0.3347, 0.1294], ["O", 0.8861, 0.4848, 0.1994], ["O", 0.5724, 0.0542, 0.4937], ["Al", 0.1754, 0.3991, 0.3091]]}, "run_times": ["r²SCAN and HSE06 on the channel's crystal in our DFT code (8 atoms): 8 s on 16 vCPUs (Intel Xeon).", "melt and quench of the insulator on the channel with PET-MAD, 10 runs (292 atoms): 1,385 to 2,320 s each on 16 vCPUs (AMD EPYC).", "r²SCAN relaxation of the stack in our DFT code, 10 runs (388 atoms): 195 to 873 s each on 16 vCPUs (AMD EPYC, Intel Xeon).", "melt, quench and vibrations of the glass with PET-MAD, on its energy's gradient, 6 runs (125 atoms): 2,498 to 5,514 s each on 4 vCPUs (AMD EPYC, Intel Xeon).", "r²SCAN relaxation of the glass in our DFT code, 6 runs (125 atoms): 71 to 887 s each on 16 vCPUs (AMD EPYC, Intel Xeon).", "levels of the glass in our DFT code, once with HSE06 and twice with dielectric-dependent PBE0, 6 runs (125 atoms): 195 to 324 s each on 16 vCPUs (AMD EPYC)."]}